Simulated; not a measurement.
{"formula": "Li5Au6Sn", "space_group": "Immm", "property": "plasma frequency and Fermi velocity", "method": {"name": "r²SCAN", "program": "The DFT code and BoltzTraP2 26.3.1", "known_error": "In our tests on 28 metals, its plasma frequencies missed the measured ones by 13% in the median and were mostly too high, most of all in the magnets Fe and FeSn, at 1.7 and 2.6 times the measured."}, "notes": ["BoltzTraP2 interpolated the bands from 6344 irreducible k-points. The sums over the Fermi surface are at 300 K, without spin–orbit coupling. The plasma frequency is Drude's, unscreened. All electrons are taken to have one mean free path λ, which isn't calculated. Correlations that make electrons heavier are left out."], "values": {"plasma_frequency_eV": 5.51, "rms_fermi_velocity_1e5_m_per_s": 9.37, "resistivity_times_mean_free_path_1e-16_ohm_m2": 15.7, "lowest_plasma_frequency_eV": 4.8, "highest_plasma_frequency_eV": 6.01, "resistivity_times_mean_free_path_along_best_axis_1e-16_ohm_m2": 13.6, "resistivity_times_mean_free_path_along_worst_axis_1e-16_ohm_m2": 20.8}, "structure": {"cell": {"a": 4.422, "b": 6.493, "c": 13.222}, "sites": [["Li", "2a", 0, 0, 0], ["Li", "4i", 0, 0, 0.3402], ["Li", "4j", 0.5, 0, 0.1724], ["Au", "4h", 0, 0.279, 0.5], ["Au", "8l", 0, 0.2332, 0.174], ["Sn", "2d", 0.5, 0, 0.5]], "relaxed_in": "r²SCAN", "starting_structure": "a calculated one from the Open Quantum Materials Database"}, "ground_state": {"method": "r²SCAN", "program": "dft", "energy_above_hull_meV_per_atom": 5, "magnetic_order": "none"}, "notes_on_the_results": {"notes": ["The plasma frequency is 6.01 eV along b, 5.64 along a and 4.80 along c, with a root mean square of 5.51. On their own k-mesh, these sums have 0.21 states per eV and atom at the Fermi level.", "The resistivity times λ is 13.6 × 10⁻¹⁶ Ω m² along b, 14.5 along a and 20.8 along c, with a harmonic mean of 15.7.", "The remaining notes are on the crystal's structure and ground state.", "The crystal's relaxation began in space group C2/m with 12 atoms in the primitive cell, and ended within 0.03 Å of the higher symmetry of space group Immm."]}, "run_times": {"this_property": ["r²SCAN single point with band energies, 15 runs (12 atoms, 243 k-points): from 12 s (bands at 289 k-points) to 58 s (bands at 1,057 k-points) on 16 vCPUs, summing to 7.4 min.", "BoltzTraP2, band interpolation and Boltzmann transport, 4 runs (12 atoms, 6 bands): from 9 s (114 irreducible k-points) to 31 s (2,111 irreducible k-points) on 4 vCPUs (AMD EPYC), summing to 69 s.", "BoltzTraP2, band interpolation and Boltzmann transport (12 atoms, 6 bands, 6,344 irreducible k-points): 1.7 min on 32 vCPUs (AMD EPYC).", "Together these used 3.0 vCPU-hours."]}}